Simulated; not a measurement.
{"formula": "Ti2MnRu", "space_group": "Fm-3m", "property": "orbital make-up of the electronic states", "method": {"name": "r²SCAN, with Löwdin's projections of the states", "program": "our DFT code", "known_error": "In our tests on 61 crystals, our DFT code and VASP agreed within 0.05 eV on a centre and 1 point on a share nine times in ten, but another choice of orbitals often changes a share by 10 to 60% of itself, and typically moves a centre by 0.1 eV, or by 0.3 for an early metal's d and 0.7 for a metal's p."}, "notes": ["Our DFT code projects the states on free atoms' orbitals, made orthogonal by Löwdin's method, and our own script averages over energy, so counts and shares are approximate.", "A shell's centre is the mean energy of the middle 80% of its filled states, over all its element's atoms, and its marks are the means around their 10% and 90% points. Its count includes its share of the bonds, so a formally empty shell has one too.", "Energies are from the Fermi level, and states are counted down to −12 eV, or −17 for Ti 3d. A shell may have gaps between its marks, so its centre is a mean and needn't be a level. Weight in a distant band can pull a mark far out, and the centre too.", "Densities of states are of both spins, and are converged to about 5%, except beside narrow peaks and in dips. Those at the Fermi level are averaged over about 0.1 eV, so beside a steep edge they take in its tail.", "The rest of the states lies in shells that aren't named, such as most elements' outer s, or in no orbital, as between the atoms. Most metals' empty p shells aren't projected on, so their neighbours' counts and shares take in part of that weight.", "The remaining notes are on the crystal's structure and ground state.", "r²SCAN can give a metal moments that are too large, or that the real one lacks, and can choose the wrong order."], "structure": {"cell": {"a": 6.071}, "sites": [["Ti", "8c", 0.25, 0.25, 0.25], ["Mn", "4a", 0, 0, 0], ["Ru", "4b", 0.5, 0.5, 0.5]], "relaxed_in": "r²SCAN", "starting_structure": "a calculated one from the Materials Project"}, "values": {"filled_shells": {"Ti 3d": {"electrons_per_atom": 2.9, "centre_eV": -2.01, "lower_mark_eV": -3.9, "upper_mark_eV": -0.4}, "Mn 3d": {"electrons_per_atom": 5.9, "centre_eV": -1.65, "lower_mark_eV": -3.3, "upper_mark_eV": -0.4}, "Ru 4d": {"electrons_per_atom": 7.4, "centre_eV": -2.85, "lower_mark_eV": -4.0, "upper_mark_eV": -1.4}}, "states_at_the_fermi_level_per_eV_per_atom": 0.63, "mean_states_per_eV_per_atom_in_ranges_from_the_fermi_level": {"−1.5 to 0 eV": 1.12, "−0.3 to 0 eV": 0.87, "0 to 0.3 eV": 0.45, "0 to 1.5 eV": 0.65}, "shares_at_the_fermi_level_percent": {"Mn 3d": 45, "Ti 3d": 29, "Ru 4d": 9, "the rest": 17}, "states_at_the_fermi_level_per_eV_per_atom_of_its_element": {"Ti 3d": 0.36, "Mn 3d": 1.14, "Ru 4d": 0.24}}, "ground_state": {"method": "r²SCAN", "program": "our DFT code", "energy_above_hull_meV_per_atom": 27, "magnetic_order": "ferromagnetic"}, "notes_on_the_results": {"notes": ["Within 1.5 eV of the Fermi level the density of states, per eV and atom and averaged over about 0.1 eV, is highest (1.39) at the lower end of that range. Within 1.5 eV of the Fermi level it is lowest (0.37) at +0.30 eV.", "The remaining notes are on the crystal's structure and ground state.", "Another structure of this formula, one from OQMD in space group P4/mmm, lies 24 meV per atom below the crystal."]}, "run_times": {"this_property": ["Our DFT code, r²SCAN single point with density of states, 2 runs (4 atoms, 19×19×19 k-mesh for the density of states, spin-polarised): 51 s (10×10×10 k-mesh) and 81 s (15×15×15 k-mesh) on 4 vCPUs (Intel Xeon)."]}}